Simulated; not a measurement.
{"formula": "Hf6FeP2", "space_group": "P-62m", "property": "magnetocrystalline anisotropy and orbital moments", "method": {"name": "r²SCAN with spin–orbit coupling, in the projected form, by second variation, summed by tetrahedra", "program": "dft", "known_error": "On 20 ferromagnetic metals in our tests, given their measured structures and orders, it had the measured easy direction for 16 and the anisotropy constant within a factor of two for 10, but another order can reverse its sign. r²SCAN has no unique form for spins that can tilt. On 60 random magnets with small cells, in the DFT code but with smearing, older PAW data and coarser k-meshes, the spin–orbit part in its multicollinear form, which we trust less, differed from the projected form's by a median of 21%, and had the other sign for 6. In the projected form, second variation came within 10% of self-consistent runs for 56 of the 58 of those that had both."}, "notes": ["With so heavy an element, second variation can be a third off a self-consistent result.", "The anisotropy is for 0 K, and includes the dipolar energy. We haven't tested the orbital moments against measurements.", "An element's sites are numbered as they come in the structure.", "The remaining notes are on the crystal's structure and ground state.", "r²SCAN puts the magnetic metals Cr, Fe and Co too low in energy beside many of their compounds, so one that has been made can seem unstable, most of all where that element is among its competing phases.", "r²SCAN can give a metal moments that are too large, or that the real one lacks, and can choose the wrong order."], "caution": "The crystal's structure or ground state is in some doubt; see the notes after the results.", "structure": {"cell": {"a": 7.294, "c": 3.504}, "sites": [["Hf", "3f", 0.4131, 0, 0], ["Hf", "3g", 0.7492, 0, 0.5], ["Fe", "1a", 0, 0, 0], ["P", "2d", "1/3", "2/3", 0.5]], "relaxed_in": "r²SCAN", "starting_structure": "a calculated one from the Alexandria database"}, "values": {"anisotropy_constant_MJ_per_m3": 0.88, "anisotropy_energy_meV_per_magnetic_atom": 0.88, "easy_axis": "[210]", "hard_axis": "b", "direction_is_clear_of_the_k_point_error": true, "orbital_moments_μB": {"spins along [210]": {"Hf1": 0.002, "Hf2": -0.009, "Fe": 0.039}, "spins along c": {"Hf1": 0.001, "Hf2": -0.012, "Fe": 0.069}}}, "ground_state": {"method": "r²SCAN", "program": "dft", "energy_above_hull_meV_per_atom": 85, "magnetic_order": "antiferromagnetic"}, "notes_on_the_results": {"notes": ["In the calculated order, spins are parallel out to 7.01 Å, and opposed in 2/3 of the Fe–Fe pairs at 7.29 Å and in 2/3 at 8.09 Å. The real crystal's pattern can be another.", "Spin–orbit coupling is added to the collinear state by second variation. In r²SCAN the spin moments within atomic spheres are Hf2 ±0.05 and ±0.02; Fe ±1.34 μB.", "The easiest direction is [210]. Spins along c cost 0.88 meV per magnetic atom more, and along b, the hardest, 2.40. The barrier between the first two is K = 0.88 MJ/m³, to within about 0.18 from the k-points and how they are summed. The order has less symmetry than the crystal, and this is for the domain whose spins are reversed by the shortest step along [110] and kept by that along b.", "In meV per magnetic atom, the energy along c less that along [210] is made of +0.52 from spin–orbit coupling in second variation with smearing, +0.37 from removing the smearing and −0.01 from the dipolar fields between the atoms (without a sample's shape). Half the change in each element's spin–orbit energy is Hf +1.25, Fe −0.19, P +0.01. That splits what two elements cause together equally between them, and would add up to the first part if second order were exact. Here the shares add up to +1.06, which is far from it, so they are at best a rough guide to which element causes the anisotropy.", "Orbital moments are means over a site's atoms, projected on orthogonalised (Löwdin) atomic orbitals, in second variation, and positive where parallel to the atom's spin.", "The dipolar part is summed over the spin density of the run without spin–orbit coupling. It leaves out each atom's field on itself, taking an atom to be all the points that lie nearest to it. With touching spheres as the atoms, it would be +0.00 meV per magnetic atom, in place of −0.01.", "In its projected form, r²SCAN sees the spin density only along the direction that is being tested, so a tilt of the spins away from that direction has no exchange field.", "The finest k-mesh has 4,455 points. The directions' energies are summed on it by tetrahedra, which have no smearing but converge more slowly with the k-mesh. The density, the spin and orbital moments and the elements' shares have a Gaussian smearing of 0.1 eV. The PAW data and the cutoff, of 561 eV, are the defaults of the DFT code.", "The remaining notes are on the crystal's structure and ground state.", "In its magnetic order, a distortion shifts atoms by up to 0.04 Å, which is averaged out in the structure that is given."]}, "run_times": {"this_property": ["r²SCAN single point (18 atoms, 165 k-points, spin-polarised): 60 s on 16 vCPUs (Intel Xeon).", "NumPy and SciPy, dipolar sum over the spin density: 7 s on 16 vCPUs (Intel Xeon).", "r²SCAN single point with force-theorem magnetic anisotropy, continued from the converged state, 2 runs (18 atoms, 165 k-points, spin-polarised): 13 min (1,320-point k-mesh for the non-self-consistent bands) and 30 min (4,455-point k-mesh for the non-self-consistent bands) on 16 vCPUs (Intel Xeon).", "Together these used 12 vCPU-hours."]}}